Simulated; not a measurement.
{"material": "Si/Si₀.₈₁₂₅Ge₀.₁₈₇₅ on Si(001)", "family": "junctions of silicon, germanium and tin", "design": {"substrate": "Si", "face": "001", "first": "Si", "second": "Si0.8125Ge0.1875"}, "junction": "Si/Si₀.₈₁₂₅Ge₀.₁₈₇₅ on Si(001)", "substrate": "Si", "face": "001", "method": "VASP. Each layer is strained to the substrate's lattice and relaxed in r²SCAN+rVV10. Its band edges are HSE06's, plus the shift that spin–orbit coupling gives the valence edge in r²SCAN. A superlattice of the two, relaxed in r²SCAN, lines them up. An alloy's conduction edge is the centre of its lowest unfolded valley. Its valence edge comes from the centre of its cell's three top levels, split again by the standard three-band formula, with its parents' calculated splitting under this strain and the cell's own strength of spin–orbit coupling.", "check_against_measurements": {"summary": "Against 19 measured junctions on (001), the barrier for holes missed by 0.10 eV on average, which passed narrowly. Most were measured by only one laboratory each, 17 have pure silicon as one side, and only three differ in tin, by up to 10%. The four barriers for electrons all join silicon to alloys with at most 35% germanium, so those in germanium-rich or tin alloys are unchecked, as are junctions of germanium with its tin alloys, the (110) face and the gaps.", "properties": {"barrier for holes": {"bar": "met", "least_change_taken_as_resolved": "0.2 eV"}, "barrier for electrons": {"bar": "missed, with only four measured junctions against the six needed, though those were 0.05 eV off on average", "least_change_taken_as_resolved": "0.2 eV"}}}, "limits": "The atoms are at rest and the interfaces abrupt. Each layer is taken as coherent and uniform, whether or not it could be grown so. This method's gaps are mostly too small, by up to about 0.3 eV in cubic III–V compounds, 0.5 in cubic II–VI ones and 0.9 in ZnO, so it can close a narrow gap that is really open. Against the centre of the top levels in cells of 256 atoms, in r²SCAN without spin–orbit coupling, an alloy's valence edge was mostly within 0.04 eV, but up to 0.12 too low in alloys of very unlike anions, whose highest, partly localised level lay up to 0.18 above it. The small cell also mixes the valleys, so the conduction edge can lie 0.3 eV above the cell's lowest level, and is then uncertain by about 0.1.", "definition": "A barrier is the step in energy that a carrier meets in passing from the first layer into the second, as the mean of the superlattice's two interfaces. For electrons it is the second layer's conduction edge less the first's, and for holes the first layer's valence edge less the second's.", "barriers_eV": {"HSE06": {"electrons": 0.055, "holes": -0.179}, "HSE06 with spin–orbit coupling": {"electrons": 0.055, "holes": -0.197}}, "alignment_as_calculated": "of type II, with electrons in the first layer and holes in the second, whose edges lie 0.93 eV apart, though its smaller barrier is near enough to zero for the method's error to change the type", "first_layer": {"material": "Si", "cell": "four atoms", "unstrained_a_by_Vegards_law_A": 5.432, "mean_strain_in_plane_percent": 0.0, "strain_along_growth_axis_percent": 0.0, "mean_tensile_stress_in_plane_GPa": 0.0, "mean_bond_lengths_A": {"Si–Si": 2.352}, "band_gap_eV": {"HSE06": 1.138, "HSE06 with spin–orbit coupling": 1.123}, "HSE06_valleys_above_conduction_edge_eV": {"Δ": [-0.0, -0.0, 0.0], "X": [0.15, 0.15, 0.15], "L": [1.1, 1.1, 1.1, 1.1], "Γ": [2.18]}, "r2SCAN_splitting_of_top_two_valence_bands_eV": 0.0, "structure_before_relaxing": {"cell_A": [[3.841, 0.0, 0.0], [0.0, 3.841, 0.0], [0.0, 0.0, 5.432]], "symbols": ["Si", "Si", "Si", "Si"], "positions_A": [[0.0, 0.0, 0.679], [1.92, 0.0, 2.037], [1.92, 1.92, 3.395], [0.0, 1.92, 4.753]]}, "structure_after_relaxing": {"cell_A": [[3.841, 0.0, 0.0], [0.0, 3.841, 0.0], [0.0, 0.0, 5.432]], "symbols": ["Si", "Si", "Si", "Si"], "positions_A": [[0.0, 0.0, 0.679], [1.92, 0.0, 2.037], [1.92, 1.92, 3.395], [0.0, 1.92, 4.753]]}}, "second_layer": {"material": "Si0.8125Ge0.1875", "cell": "one special quasirandom structure of 32 atoms", "unstrained_a_by_Vegards_law_A": 5.473, "mean_strain_in_plane_percent": -0.75, "strain_along_growth_axis_percent": 0.39, "mean_tensile_stress_in_plane_GPa": -1.2, "mean_bond_lengths_A": {"Ge–Ge": 2.424, "Si–Ge": 2.381, "Si–Si": 2.349}, "band_gap_eV": {"HSE06": 1.014, "HSE06 with spin–orbit coupling": 0.98}, "HSE06_valleys_above_conduction_edge_eV": {"Δ": [0.0, 0.0, 0.09], "X": [0.09, 0.09, 0.2], "L": [0.93, 0.92, 0.92, 0.93], "Γ": [2.13]}, "splitting_of_top_two_valence_bands_from_its_parents_under_this_strain_eV": 0.043, "small_cells_own_highest_level_above_the_valence_edge_eV": -0.001, "structure_before_relaxing": {"cell_A": [[7.682, 0.0, 0.0], [0.0, 7.682, 0.0], [0.0, 0.0, 11.024]], "symbols": ["Si", "Si", "Si", "Si", "Si", "Si", "Ge", "Si", "Si", "Ge", "Si", "Si", "Si", "Si", "Si", "Si", "Si", "Ge", "Ge", "Si", "Si", "Si", "Si", "Ge", "Si", "Si", "Si", "Si", "Si", "Si", "Si", "Ge"], "positions_A": [[0.0, 0.0, 0.689], [1.92, 0.0, 2.067], [1.92, 1.92, 3.445], [0.0, 1.92, 4.823], [0.0, 0.0, 6.201], [1.92, 0.0, 7.579], [1.92, 1.92, 8.957], [0.0, 1.92, 10.335], [0.0, 3.841, 0.689], [1.92, 3.841, 2.067], [1.92, 5.762, 3.445], [0.0, 5.762, 4.823], [0.0, 3.841, 6.201], [1.92, 3.841, 7.579], [1.92, 5.762, 8.957], [0.0, 5.762, 10.335], [3.841, 0.0, 0.689], [5.762, 0.0, 2.067], [5.762, 1.92, 3.445], [3.841, 1.92, 4.823], [3.841, 0.0, 6.201], [5.762, 0.0, 7.579], [5.762, 1.92, 8.957], [3.841, 1.92, 10.335], [3.841, 3.841, 0.689], [5.762, 3.841, 2.067], [5.762, 5.762, 3.445], [3.841, 5.762, 4.823], [3.841, 3.841, 6.201], [5.762, 3.841, 7.579], [5.762, 5.762, 8.957], [3.841, 5.762, 10.335]]}, "structure_after_relaxing": {"cell_A": [[7.682, 0.0, 0.0], [0.0, 7.682, 0.0], [0.0, 0.0, 10.989]], "symbols": ["Si", "Si", "Si", "Si", "Si", "Si", "Ge", "Si", "Si", "Ge", "Si", "Si", "Si", "Si", "Si", "Si", "Si", "Ge", "Ge", "Si", "Si", "Si", "Si", "Ge", "Si", "Si", "Si", "Si", "Si", "Si", "Si", "Ge"], "positions_A": [[0.023, -0.006, 0.666], [1.912, -0.001, 2.071], [1.917, 1.897, 3.459], [0.024, 1.92, 4.837], [-0.003, -0.007, 6.176], [1.914, -0.027, 7.531], [1.896, 1.924, 8.904], [-0.024, 1.921, 10.311], [-0.022, 3.849, 0.667], [1.914, 3.841, 2.072], [1.917, 5.784, 3.458], [-0.003, 5.761, 4.811], [0.004, 3.847, 6.176], [1.914, 3.869, 7.531], [1.896, 5.758, 8.904], [0.003, 5.762, 10.286], [3.817, -0.007, 0.707], [5.768, -0.029, 2.054], [5.764, 1.945, 3.459], [3.817, 1.92, 4.838], [3.845, -0.008, 6.187], [5.769, -0.0, 7.546], [5.786, 1.917, 8.906], [3.867, 1.921, 10.315], [3.863, 3.85, 0.707], [5.769, 3.869, 2.056], [5.765, 5.739, 3.458], [3.844, 5.761, 4.812], [3.838, 3.848, 6.187], [5.769, 3.841, 7.546], [5.785, 5.765, 8.905], [3.837, 5.762, 10.286]]}}, "superlattice_before_relaxing": {"cell_A": [[7.682, 0.0, 0.0], [0.0, 7.682, 0.0], [0.0, 0.0, 32.78]], "symbols": ["Si", "Si", "Si", "Si", "Si", "Si", "Si", "Si", "Si", "Si", "Si", "Si", "Si", "Si", "Si", "Si", "Si", "Si", "Si", "Si", "Si", "Si", "Si", "Si", "Si", "Si", "Si", "Si", "Si", "Si", "Si", "Si", "Si", "Si", "Si", "Si", "Si", "Si", "Si", "Si", "Si", "Si", "Si", "Si", "Si", "Si", "Si", "Si", "Si", "Si", "Si", "Si", "Si", "Si", "Ge", "Si", "Si", "Ge", "Si", "Si", "Si", "Si", "Si", "Si", "Si", "Ge", "Ge", "Si", "Si", "Si", "Si", "Ge", "Si", "Si", "Si", "Si", "Si", "Si", "Si", "Ge", "Si", "Si", "Si", "Si", "Si", "Ge", "Si", "Si", "Si", "Ge", "Ge", "Si", "Si", "Si", "Si", "Si"], "positions_A": [[0.0, 0.0, 0.679], [1.92, 0.0, 2.037], [1.92, 1.92, 3.395], [0.0, 1.92, 4.753], [0.0, 0.0, 6.111], [1.92, 0.0, 7.469], [1.92, 1.92, 8.827], [0.0, 1.92, 10.185], [0.0, 0.0, 11.543], [1.92, 0.0, 12.901], [1.92, 1.92, 14.259], [0.0, 1.92, 15.617], [0.0, 3.841, 0.679], [1.92, 3.841, 2.037], [1.92, 5.762, 3.395], [0.0, 5.762, 4.753], [0.0, 3.841, 6.111], [1.92, 3.841, 7.469], [1.92, 5.762, 8.827], [0.0, 5.762, 10.185], [0.0, 3.841, 11.543], [1.92, 3.841, 12.901], [1.92, 5.762, 14.259], [0.0, 5.762, 15.617], [3.841, 0.0, 0.679], [5.762, 0.0, 2.037], [5.762, 1.92, 3.395], [3.841, 1.92, 4.753], [3.841, 0.0, 6.111], [5.762, 0.0, 7.469], [5.762, 1.92, 8.827], [3.841, 1.92, 10.185], [3.841, 0.0, 11.543], [5.762, 0.0, 12.901], [5.762, 1.92, 14.259], [3.841, 1.92, 15.617], [3.841, 3.841, 0.679], [5.762, 3.841, 2.037], [5.762, 5.762, 3.395], [3.841, 5.762, 4.753], [3.841, 3.841, 6.111], [5.762, 3.841, 7.469], [5.762, 5.762, 8.827], [3.841, 5.762, 10.185], [3.841, 3.841, 11.543], [5.762, 3.841, 12.901], [5.762, 5.762, 14.259], [3.841, 5.762, 15.617], [0.023, 7.676, 16.962], [1.912, 7.681, 18.367], [1.917, 1.897, 19.755], [0.024, 1.92, 21.133], [7.679, 7.675, 22.472], [1.914, 7.655, 23.827], [1.896, 1.924, 25.2], [7.658, 1.921, 26.607], [7.66, 3.849, 16.963], [1.914, 3.841, 18.368], [1.917, 5.784, 19.754], [7.679, 5.761, 21.107], [0.004, 3.847, 22.472], [1.914, 3.869, 23.827], [1.896, 5.758, 25.2], [0.003, 5.762, 26.582], [3.817, 7.675, 17.003], [5.768, 7.653, 18.35], [5.764, 1.945, 19.755], [3.817, 1.92, 21.134], [3.845, 7.674, 22.483], [5.769, 7.682, 23.842], [5.786, 1.917, 25.202], [3.867, 1.921, 26.611], [3.863, 3.85, 17.003], [5.769, 3.869, 18.352], [5.765, 5.739, 19.754], [3.844, 5.761, 21.108], [3.838, 3.848, 22.483], [5.769, 3.841, 23.842], [5.785, 5.765, 25.201], [3.837, 5.762, 26.582], [0.023, 7.676, 27.952], [1.912, 7.681, 29.357], [1.917, 1.897, 30.744], [0.024, 1.92, 32.122], [7.66, 3.849, 27.952], [1.914, 3.841, 29.357], [1.917, 5.784, 30.743], [7.679, 5.761, 32.096], [3.817, 7.675, 27.992], [5.768, 7.653, 29.339], [5.764, 1.945, 30.744], [3.817, 1.92, 32.123], [3.863, 3.85, 27.992], [5.769, 3.869, 29.341], [5.765, 5.739, 30.743], [3.844, 5.761, 32.097]]}, "superlattice_after_relaxing": {"cell_A": [[7.682, 0.0, 0.0], [0.0, 7.682, 0.0], [0.0, 0.0, 32.78]], "symbols": ["Si", "Si", "Si", "Si", "Si", "Si", "Si", "Si", "Si", "Si", "Si", "Si", "Si", "Si", "Si", "Si", "Si", "Si", "Si", "Si", "Si", "Si", "Si", "Si", "Si", "Si", "Si", "Si", "Si", "Si", "Si", "Si", "Si", "Si", "Si", "Si", "Si", "Si", "Si", "Si", "Si", "Si", "Si", "Si", "Si", "Si", "Si", "Si", "Si", "Si", "Si", "Si", "Si", "Si", "Ge", "Si", "Si", "Ge", "Si", "Si", "Si", "Si", "Si", "Si", "Si", "Ge", "Ge", "Si", "Si", "Si", "Si", "Ge", "Si", "Si", "Si", "Si", "Si", "Si", "Si", "Ge", "Si", "Si", "Si", "Si", "Si", "Ge", "Si", "Si", "Si", "Ge", "Ge", "Si", "Si", "Si", "Si", "Si"], "positions_A": [[-0.0, -0.004, 0.689], [1.922, -0.006, 2.044], [1.921, 1.919, 3.399], [-0.001, 1.92, 4.756], [-0.001, 0.0, 6.115], [1.92, 0.0, 7.472], [1.92, 1.921, 8.83], [-0.001, 1.921, 10.188], [0.001, 0.001, 11.546], [1.921, 0.002, 12.906], [1.922, 1.926, 14.264], [0.001, 1.921, 15.622], [0.01, 3.844, 0.689], [1.922, 3.846, 2.053], [1.921, 5.763, 3.408], [-0.002, 5.761, 4.758], [-0.001, 3.84, 6.115], [1.92, 3.841, 7.472], [1.92, 5.761, 8.83], [-0.0, 5.762, 10.188], [-0.002, 3.841, 11.546], [1.921, 3.839, 12.898], [1.922, 5.757, 14.254], [0.006, 5.762, 15.615], [3.841, -0.004, 0.682], [5.76, -0.0, 2.043], [5.76, 1.922, 3.397], [3.841, 1.92, 4.757], [3.842, 0.0, 6.116], [5.762, 0.0, 7.473], [5.762, 1.92, 8.83], [3.841, 1.921, 10.187], [3.84, 0.001, 11.546], [5.761, 0.001, 12.901], [5.76, 1.916, 14.265], [3.84, 1.921, 15.623], [3.83, 3.844, 0.682], [5.76, 3.84, 2.034], [5.76, 5.76, 3.397], [3.843, 5.761, 4.76], [3.841, 3.84, 6.116], [5.762, 3.841, 7.473], [5.762, 5.762, 8.83], [3.841, 5.762, 10.188], [3.843, 3.841, 11.546], [5.761, 3.841, 12.91], [5.76, 5.767, 14.264], [3.835, 5.762, 15.616], [0.029, 7.68, 16.974], [1.922, 7.682, 18.367], [1.922, 1.897, 19.754], [0.024, 1.92, 21.127], [7.678, 7.674, 22.466], [1.913, 7.654, 23.821], [1.895, 1.924, 25.195], [7.658, 1.921, 26.604], [7.664, 3.845, 16.974], [1.922, 3.841, 18.367], [1.922, 5.785, 19.752], [7.678, 5.761, 21.098], [0.003, 3.848, 22.466], [1.913, 3.87, 23.821], [1.896, 5.758, 25.195], [0.003, 5.762, 26.577], [3.811, 7.679, 16.973], [5.76, 7.658, 18.34], [5.76, 1.946, 19.753], [3.817, 1.92, 21.136], [3.846, 7.673, 22.481], [5.77, 7.681, 23.838], [5.787, 1.917, 25.197], [3.868, 1.921, 26.608], [3.859, 3.846, 16.973], [5.76, 3.864, 18.341], [5.761, 5.738, 19.742], [3.846, 5.761, 21.106], [3.839, 3.849, 22.481], [5.77, 3.841, 23.838], [5.786, 5.765, 25.196], [3.838, 5.762, 26.579], [0.023, 7.675, 27.947], [1.91, 7.681, 29.353], [1.914, 1.897, 30.739], [0.025, 1.92, 32.123], [7.658, 3.849, 27.947], [1.912, 3.841, 29.353], [1.914, 5.784, 30.739], [7.685, 5.761, 32.105], [3.817, 7.674, 27.991], [5.77, 7.65, 29.339], [5.767, 1.945, 30.741], [3.816, 1.919, 32.113], [3.865, 3.85, 27.991], [5.771, 3.871, 29.34], [5.768, 5.738, 30.749], [3.838, 5.761, 32.094]]}, "run_times": ["r²SCAN+rVV10 relaxation of a strained layer in VASP, 2 runs (4 to 32 atoms): 43 to 880 s each on 16 vCPUs (AMD EPYC, Intel Xeon).", "r²SCAN and HSE06 levels of a strained layer in VASP, 2 runs (4 to 32 atoms): 32 to 629 s each on 16 vCPUs (AMD EPYC, Intel Xeon).", "r²SCAN levels of a strained layer, without and with spin–orbit coupling, in VASP, 2 runs (4 to 32 atoms): 29 to 395 s each on 16 vCPUs (Intel Xeon).", "r²SCAN relaxation of the superlattice in VASP (96 atoms): 228 s on 60 vCPUs (Intel Xeon)."]}